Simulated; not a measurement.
{"formula": "Ba2AgO2F2", "space_group": "I4/mmm", "property": "relaxed structure and formation energy", "method": {"name": "r²SCAN", "program": "dft", "known_error": "On oxides and halides in our tests, it missed measured formation enthalpies by 0.07 eV per atom and volumes by 1% on average. Its competing phases and elements may have used one too. Put on one zero, their energies agreed within 0.13 meV per atom in nine of ten, but about one magnetic run in fifty ended in another state."}, "notes": ["A learned potential took the relaxation's first steps, and DFT finished it. No distortion of lower symmetry was looked for, except any that an order of spins or orbitals brings, so the crystal may be unstable against one.", "The hull is built from a list of measured and predicted phases of these elements, in the same method. Most of those were relaxed by a learned potential and then loosely by DFT, which in a few left the potential's cell as it was.", "In our tests the cohesive energies of 22 transition metals missed by 0.4 eV per atom on average, and a compound carries its elements' errors in proportion.", "The states at the Fermi level are averaged over about 0.1 eV.", "The formation energy is relative to fcc Ag, bcc Ba, O₂ molecules and F₂ molecules.", "Our list of phases has no other structure of this formula, so none was compared."], "caution": "Some of these results are doubtful; see the notes after them.", "values": {"formation_energy_eV_per_atom": -2.709, "energy_above_hull_meV_per_atom": 10, "cohesive_energy_eV_per_atom": 4.76, "band_gap_eV": 0.0, "states_at_fermi_level_per_eV_per_atom": 0.08, "unenhanced_sommerfeld_coefficient_mJ_per_K2_per_mol_of_atoms": 0.2, "density_g_per_cm3": 5.97, "volume_Å3_per_atom": 17.98, "magnetic_order": "none", "dimensions_of_bonding": 3, "is_polar": false, "nearest_neighbours_Å": {"Ag–O": 2.15, "Ba–F": 2.66}, "neighbours": {"Ag": "4 O at 2.15 Å [AgO₄ square]", "Ba": "4 F at 2.66 Å and 4 O at 2.83 Å [BaF₄O₄ cube]", "O": "2 Ag at 2.15 Å (180° apart) and 4 Ba at 2.83 Å", "F": "4 Ba at 2.66 Å"}, "shortest_distances_of_other_pairs_Å": {"Ag–Ba": 3.55, "Ba–Ba": 3.68}, "lowest_mixture_of_other_formulas": [{"formula": "BaAgO2", "space_group": "P4/mmm", "share_of_atoms": 0.571, "formation_energy_eV_per_atom": -1.62, "structure_is_from": "the Materials Project"}, {"formula": "BaF2", "space_group": "Fm-3m", "share_of_atoms": 0.429, "formation_energy_eV_per_atom": -4.183, "structure_is_from": "the Materials Project"}], "energy_above_that_mixture_meV_per_atom": 10}, "structure": {"cell": {"a": 4.294, "c": 13.651}, "sites": [["Ag", "2a", 0, 0, 0], ["Ba", "4e", 0, 0, 0.3651], ["O", "4c", 0, 0.5, 0], ["F", "4d", 0, 0.5, 0.25]], "relaxed_in": "r²SCAN", "before_relaxation": {"source": "a calculated one, made by putting other elements into a structure from the Materials Project or the Crystallography Open Database and relaxing it with the learned potential PET-OMat", "space_group": "I4/mmm", "cell": {"a": 4.354, "c": 13.906}, "sites": [["Ag", "2a", 0, 0, 0], ["Ba", "4e", 0, 0, 0.365], ["O", "4c", 0, 0.5, 0], ["F", "4d", 0, 0.5, 0.25]]}}, "notes_on_the_results": {"notes": ["Through its 4 O, Ag shares edges with 8 Ba, and corners with 4 Ag (Ag–O–Ag 180°). Through its 4 O and 4 F, Ba shares a face with 1 Ba, edges with 4 Ag and 8 Ba, and corners with 4 Ba.", "No lower state came from starting with parallel or opposed spins. The first, coarse run had moments, which died in the relaxation.", "By the formula's charges, there are holes on its Ag or its anions, which r²SCAN may spread too far. So the real crystal may have moments or a gap, as most other salts with such holes do in our calculations."]}, "run_times": {"relaxation_and_ground_state": ["The learned potential PET-MAD, first guess at the structure, which DFT may not use (7 atoms): 13 s on 4 vCPUs (Intel Xeon).", "r²SCAN single point, 10 runs: from 4 s (7 atoms, 256 k-points, light settings) to 17 s (14 atoms, 128 k-points, spin-polarised, light settings) on 4 vCPUs, summing to 77 s.", "r²SCAN single point (14 atoms, 144 k-points, spin-polarised, light settings): 6 s on 16 vCPUs (AMD EPYC).", "r²SCAN relaxation, 2 runs (7 atoms, 288 k-points, spin-polarised, 5 steps): 14 to 20 s each on 4 vCPUs.", "r²SCAN single point with band energies (7 atoms, 400 k-points, bands at 172 k-points): 21 s on 4 vCPUs (Intel Xeon 6975P-C).", "Together these used 11 vCPU-minutes."]}}